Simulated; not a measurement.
{"formula": "BiIn2Se4", "space_group": "P4/nnc", "property": "point defect", "of": {"defect": "Cl on Se's site"}, "method": {"name": "r²SCAN+rVV10 supercell at one k-point, searched from several starting structures in PBEsol, corrected for its size, and set against HSE06's band edges", "program": "VASP 6.6.1, with our DFT code for the band edges and the permittivity, and pydefect 0.10.1 for the correction"}, "notes": ["Charges from +1 to −1 were calculated, in a supercell of 56 atoms whose images lie 11.1 Å apart. There, at one mean-value k-point, away from Γ, VASP relaxed eleven defect structures with PBEsol, and then, with r²SCAN+rVV10, the best at each charge that the defect held. A relaxation stops, often at its first step in the second functional, once it is predicted to gain under 4 meV more in the first or 8 meV in the second, and that gain is counted. One that runs out of steps may have up to 50 meV left. The size correction (after Kumagai and Oba) uses a static permittivity of 10.6 to 19.8 by axis.", "Only the nearest neighbours are listed, so longer bonds may be left out.", "The remaining notes are on the crystal's structure and ground state.", "Without spin–orbit coupling, the gap in r²SCAN+rVV10 of a compound of Pb, Bi or Po can be far wider than the real one, as it is in PbTe and Bi₂Te₃.", "With spin–orbit coupling a gap in r²SCAN+rVV10 is usually too narrow, so it needn't be nearer the real one than the gap without."], "caution": "Some of these results are doubtful; see the notes after them.", "values": {"host_band_gap_eV": 2.29, "stable_charges": [1, -1], "further_charges_may_be_stable": true, "transition_levels": [{"charges": "+1/-1", "above_valence_band_eV": 1.71, "below_conduction_band_eV": 0.58}], "formation_energy_with_fermi_level_at_valence_band_top_eV": {"+1": -0.51, "-1": 2.9}, "formation_energy_with_fermi_level_in_mid_gap_eV": 0.63, "growth_for_these_energies": {"favours_the_defect": "most", "chemical_potentials_from_elements_at_0_K_eV": {"Cl": -1.78, "Se": -0.73}, "in_equilibrium_with": ["solid Bi₂Se₃ from the Materials Project", "solid BiInSe (structure by analogy)", "solid InSeCl from Alexandria"]}}, "structure": {"origin_choice": 2, "cell": {"a": 7.837, "c": 13.611}, "sites": [["Bi", "4e", 0.25, 0.25, 0.1322], ["In", "4c", 0.25, 0.75, 0.75], ["In", "4d", 0.25, 0.75, 0], ["Se", "16k", 0.064, 0.5789, 0.1257]], "relaxed_in": "r²SCAN+rVV10", "starting_structure": "a guess, made by putting other elements into another crystal's structure, and relaxing or resizing it with learned potentials"}, "ground_state": {"method": "r²SCAN+rVV10", "program": "our DFT code", "energy_above_hull_meV_per_atom": 0, "magnetic_order": "none"}, "notes_on_the_results": {"notes": ["Aligned by the mean electrostatic potential, HSE06's valence-band top lies 0.19 eV below r²SCAN+rVV10's, and its conduction-band bottom 0.16 eV above r²SCAN+rVV10's, whose gap is 1.94 eV with the supercell's settings. These values leave out spin–orbit coupling, which narrows the ground state's gap by 0.46 eV. Unless it is said below, a deep level stays put while those edges move, so its depth changes by that edge's shift.", "The level (+1/−1) takes more than one electron at once, but there the charge 0 lies 0.04 eV higher with its electron self-trapped (and its self-interaction taken out), so near that a negative U isn't shown.", "At a charge of +1, it has 2 In at 2.62 Å and 1 Bi at 3.17 Å, where Se had 2 In at 2.61 Å and 1 Bi at 2.96 Å, and lies 0.3 Å off the site. At a charge of −1, it has 2 In at 2.53 to 3.03 Å and 1 Bi at 3.02 Å, where Se had 2 In at 2.61 Å and 1 Bi at 2.96 Å, and lies 0.9 Å off the site.", "The following capture's numbers are only for information, and aren't settled, since one of its two states is never stable. At a charge of 0 the defect can capture a hole from the valence-band top, which frees 1.75 eV. The atoms then move, by 6.8 amu^½ Å in mass-weighted distance, and give 0.79 eV to phonons, so the emission peaks at 0.96 eV. Of that relaxation, 0.13 eV is the correction for the cell's size, mostly for the ions' polarisation beyond it. The motion and its forces are only those within the cell. By the forces that set off that motion, the phonons' mean energy is 16 meV, and so the Huang–Rhys factor is 49. That makes the band 0.27 eV wide at half its height in the cold, and 0.48 eV at 300 K. The two states' parabolas cross 0.29 eV up, which is the classical barrier to capture without light. Any error in HSE06's gap passes into these energies. This capture is at the level (+1/0), 1.75 eV above the valence-band top and 0.54 eV below the conduction-band bottom. That isn't among the levels above, since the state at a charge of 0 misses being stable by 0.04 eV where it comes nearest. In that state the electron traps itself. 37% of its orbital is on one In, with 37% in all on three Se and 9% on one Cl nearby. The In's 3 bonds to Se, of 2.57 Å, lengthen by 0.16 Å, and its bond to Cl, of 2.63 Å, lengthens by 0.27 Å. The In moves 0.32 Å relative to those neighbours.", "With the Fermi level at the valence-band top, the formation energy is 1.24 eV at a charge of 0. By these runs that charge is never stable.", "Cl₂ is taken as no richer than at 1000 K and 1 bar, and all else is at 0 K. With the Fermi level less than 0.51 eV above the valence-band top its energy is below zero, so it would form until it had pushed the Fermi level back.", "The remaining notes are on the crystal's structure and ground state.", "The ground state's band edges weren't searched for again with spin–orbit coupling, so its gap with that may be too wide."], "on_the_method": {"known_error": "Twenty donors' levels were 0.15 eV from measured ones on average, but the seven deeper than 0.1 eV were 0.4 off and the worst 1.4; formation energies were 0.5 eV off for Schottky and Frenkel pairs, nearly all in halides, and a like calculation of neutral oxygen vacancies was 0.8 eV off."}}, "run_times": {"this_property": ["Our DFT code, r²SCAN single point (28 atoms, 18 k-points): 26 s on 4 vCPUs (AMD EPYC).", "Our DFT code, r²SCAN single point (28 atoms, 75 k-points): 13 s on 16 vCPUs (AMD EPYC).", "Our DFT code, r²SCAN single point with band energies, 3 runs (28 atoms, 18 k-points): from 14 s (bands at 16 k-points) to 36 s (bands at 17 k-points) on 16 vCPUs (AMD EPYC), summing to 68 s.", "Our DFT code, HSE06 single point with band energies (28 atoms, 18 k-points, bands at 2 k-points): 4.2 min on 32 vCPUs (AMD EPYC).", "Our DFT code, r²SCAN single point with band energies (28 atoms, 32 k-points, bands at 4 k-points): 14 s on 16 vCPUs (AMD EPYC).", "Our DFT code, r²SCAN DFPT Γ-point phonons, permittivity and Born charges with their ground state (28 atoms, 16 k-points, further k-points of its own for the field's response): 2.0 min on 16 vCPUs (AMD EPYC).", "pydefect, finite-size charge corrections, 22 runs: 2 to 4 s each on 4 vCPUs (AMD EPYC), summing to 58 s.", "Its runs, timed or not, include those on the perfect crystal, and any on an element, but not those behind its hull of competing phases."]}}